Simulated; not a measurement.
{"formula": "NaVO2F2", "space_group": "P2_1", "property": "band gap", "method": {"name": "HSE06, without phonons or spin–orbit coupling, but for the values that name the coupling", "program": "dft", "known_error": "In our tests on 25 oxides of early transition metals to which it gave 2 to 4 eV, HSE06 missed the measured gap, mostly an edge of absorption, by 0.4 eV on average, and was usually too wide."}, "notes": ["HSE06's band edges were sought on its k-mesh, at points where the ground state's bands lie at or near their edges, and where its own levels pointed to a narrower gap. So a place that symmetry doesn't fix is usually taken from those bands, and is only rough.", "Coordinates of k are in the reciprocal axes of the conventional cell."], "structure": {"cell": {"a": 6.38, "b": 3.532, "c": 7.151, "beta": 109.55}, "sites": [["Na", "2a", 0.1294, 0, 0.2143], ["V", "2a", 0.3638, 0.0394, 0.7854], ["O", "2a", 0.2162, 0.0427, 0.5582], ["O", "2a", 0.4065, 0.5116, 0.8598], ["F", "2a", 0.1237, 0.9988, 0.8873], ["F", "2a", 0.3587, 0.4985, 0.2423]], "relaxed_in": "r²SCAN", "starting_structure": "a measured one from the Crystallography Open Database"}, "values": {"band_gap_eV": 3.86, "gap_type": "indirect", "valence_top_at": "near k = (0, 0.32, 0.5)", "conduction_bottom_at": "zone-boundary point k = (0.5, 0, 0)", "least_direct_gap_eV": 4.45, "least_direct_gap_at": "zone-boundary point k = (0.5, 0, −0.5)", "band_gap_with_spin_orbit_eV": 3.86}, "ground_state": {"method": "r²SCAN", "program": "dft", "energy_above_hull_meV_per_atom": 0, "band_gap_eV": 2.62, "magnetic_order": "none"}, "notes_on_the_results": {"notes": ["Spin–orbit coupling doesn't change the gap in r²SCAN on this structure, and so is taken not to change HSE06's."]}, "run_times": {"this_property": ["HSE06 single point with band energies (12 atoms, 60 k-points, bands at 6 k-points): 24 s on 16 vCPUs (AMD EPYC).", "r²SCAN+SOC single point with band energies (12 atoms, 60 k-points, with a search for the band edges over many further k-points): 23 s on 16 vCPUs (AMD EPYC).", "Together these used 13 vCPU-minutes.", "Of these, the runs added for a study of the band edges with spin–orbit coupling (methods run: r²SCAN+SOC) used 6.1 vCPU-minutes.", "A calculation may also rest on runs that weren't added for it."]}}